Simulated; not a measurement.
{"formula": "Ti3WIr2", "space_group": "Cmmm", "property": "optical response and colour of a metal", "method": {"name": "r²SCAN", "program": "dft", "known_error": "In our tests on 21 metals, its reflectance near 633 nm missed the measured one by 4 percentage points in the median, but by 19 to 28 in copper, TiN and AuAl₂, and in an earlier test by 38 in VN."}, "notes": ["The spectrum is that of independent particles, without local fields or spin–orbit coupling. The free electrons' damping isn't calculated, but taken as 0.1 eV. The transitions between bands are smeared by 0.1 eV, and their lifetimes, which would smooth peaks and dips, are left out.", "A reflectance is a flat surface's at normal incidence, and the colour is that of its mirror reflection in daylight. They and ε are means over polarisations. The film is free-standing and has that mean ε, and the sunlight is AM1.5G. The sphere is far smaller than the wavelength, and a value for a range is a mean over photon energy.", "The lowest plasmon is taken as the first energy at which ε₁ rises through zero with an ε₂ under 2, or under 5 if that zero is sharp. The strongest peak of energy loss can lie far higher. Over 8 eV ε₁ often grazes zero, so the plasmon can be many eV wide, and another zero could have counted. Its energy hasn't been tested against measurement."], "values": {"unscreened_plasma_energy_of_free_electrons_eV": 3.23, "least_unscreened_plasma_energy_over_polarisations_eV": 2.96, "polarisation_of_plasmon_and_onset": "along c", "lowest_plasmon_eV": 12.05, "interband_onset_eV": null, "reflectance_percent": {"450 nm": 58, "550 nm": 64, "633 nm": 64, "650 nm": 63}, "permittivity_at_633_nm": {"ε1": 3.8, "ε2": 42}, "interband_ε2": {"0.5 eV": 50, "0.75 eV": 37, "1 eV": 41, "1.25 eV": 41, "1.5 eV": 42, "2 eV": 41, "3 eV": 17, "5 eV": 14}, "colour_CIELAB": {"L*": 84, "a*": -2, "b*": 5, "C*": 5}, "sunlight_absorbed_by_an_opaque_piece_percent": 39, "daylight_through_a_10_nm_film_percent": 11, "width_of_hyperbolic_range_eV": 0.0, "absorption_of_a_small_sphere_in_water_um2_per_um3": {"400 to 700 nm": 10, "700 to 1350 nm": 2.6}, "mean_interband_ε2_from_800_to_2500_nm": 40}, "structure": {"cell": {"a": 4.403, "b": 13.183, "c": 3.109}, "sites": [["Ti", "2a", 0, 0, 0], ["Ti", "4i", 0, 0.3357, 0], ["W", "2c", 0.5, 0, 0.5], ["Ir", "4j", 0, 0.1683, 0.5]], "relaxed_in": "r²SCAN", "starting_structure": "a guess, made by putting other elements into another crystal's structure, and relaxing or resizing it with learned potentials"}, "ground_state": {"method": "r²SCAN", "program": "dft", "energy_above_hull_meV_per_atom": 0, "magnetic_order": "none"}, "notes_on_the_results": {"notes": ["The free electrons' plasma energy is 3.23 eV (3.0 along a, 3.0 along b and 3.7 along c). The plasmon is given for light polarised along c, where the crystal conducts best. That polarisation's ε₁ first rises through zero at 0.68 eV, but with an ε₂ of 44 that is too damped to count as a plasmon. The lowest zero that is sharp, or has little loss, is the plasmon at 12.05 eV.", "Up to 8 eV, the mean ε₂ of the transitions between bands has a local peak of 22 at 4.2 eV. For light polarised along c, the ε₂ of the transitions between bands is already over 1 at 0.3 eV, the lowest energy that is looked at, so no onset is given. A clear window, in which it stays under 1 just above the plasmon, is looked for only where the plasmon lies under 5 eV.", "At 633 nm, depending on the polarisation, it reflects 63% along a, 65% along b and 62% along c, a contrast of 3 points.", "The absorption of a small sphere of it in water has no strong, clear peak between 0.5 and 5 eV, but rises to 35 μm² per μm³ by 5 eV. The sphere's plasmon needs ε₁ near −3.5 and a small ε₂.", "From 2.93 eV to 3.83 eV, ε₁ is negative for one polarisation and positive for another, and that is the widest of several such stretches. But to count as hyperbolic it has to be larger in size than ε₂ in both, and no such range is 0.05 eV wide. Within that stretch it comes nearest at 3.44 eV, where ε is 7.1 + 18i along a, 4.1 + 17i along b and −2.6 + 18i along c."]}, "run_times": {"this_property": ["r²SCAN single point with independent-particle optics (6 atoms, 640 k-points, 160-point k-mesh for the optics, 102 bands, k·p interpolation between the k-points): 56 s on 4 vCPUs (AMD EPYC)."]}}